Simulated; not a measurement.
{"formula": "HfMnPt6", "space_group": "P4/mmm", "property": "relaxed structure and formation energy", "method": {"name": "r²SCAN", "program": "our DFT code", "known_error": "On magnetic metals in our tests, it missed measured formation enthalpies by 0.08 eV per atom and volumes by 2% on average. Its competing phases and elements may have used any of our builds. Put on one zero, their energies agreed within 0.13 meV per atom in nine of ten, but about one magnetic run in fifty ended in another state."}, "notes": ["A learned potential took the relaxation's first steps, and DFT finished it. No distortion of lower symmetry was looked for, except any that an order of spins or orbitals brings, so the crystal may be unstable against one.", "The values with spin–orbit coupling rest on a further run, with no atom moved and the spins started along c. All the others leave it out. In our tests on six compounds, our DFT code and VASP differed by 0.01 eV per atom on average in the coupling's effect on the formation energy.", "The hull is built from a list of measured and predicted phases of these elements, in the same method. Most of those were relaxed by a learned potential and then loosely by DFT, which in a few left the potential's cell as it was.", "In our tests the cohesive energies of 22 transition metals missed by 0.4 eV per atom on average, and a compound carries its elements' errors in proportion.", "The states at the Fermi level are averaged over about 0.1 eV.", "A label such as Pt1 counts that element's sites, in the structure's order.", "The formation energy is relative to hcp Hf, antiferromagnetic δ-Mn (lower in r²SCAN than its usual form) and fcc Pt.", "Our list of phases has no other structure of this formula, so none was compared.", "r²SCAN can give a metal moments that are too large, or that the real one lacks, and can choose the wrong order."], "structure": {"cell": {"a": 3.968, "c": 7.897}, "sites": [["Hf", "1a", 0, 0, 0], ["Mn", "1b", 0, 0, 0.5], ["Pt", "1c", 0.5, 0.5, 0], ["Pt", "1d", 0.5, 0.5, 0.5], ["Pt", "4i", 0, 0.5, 0.2526]], "relaxed_in": "r²SCAN", "before_relaxation": {"source": "a calculated one from the Alexandria database", "space_group": "P4/mmm", "cell": {"a": 3.992, "c": 7.945}, "sites": [["Hf", "1a", 0, 0, 0], ["Mn", "1b", 0, 0, 0.5], ["Pt", "1c", 0.5, 0.5, 0], ["Pt", "1d", 0.5, 0.5, 0.5], ["Pt", "4i", 0, 0.5, 0.253]]}}, "values": {"formation_energy_eV_per_atom": -0.844, "energy_above_hull_meV_per_atom": 0, "cohesive_energy_eV_per_atom": 6.3, "band_gap_eV": 0.0, "states_at_fermi_level_per_eV_per_atom": 0.68, "unenhanced_sommerfeld_coefficient_mJ_per_K2_per_mol_of_atoms": 1.59, "density_g_per_cm3": 18.75, "volume_Å3_per_atom": 15.54, "magnetic_order": "ferromagnetic", "kind_of_order_is_decided_in_this_method": true, "net_moment_μB_per_formula_unit": 4.96, "formation_energy_with_spin_orbit_eV_per_atom": -0.818, "band_gap_with_spin_orbit_eV": 0.0, "states_at_fermi_level_with_spin_orbit_per_eV_per_atom": 0.69, "dimensions_of_bonding": 3, "is_polar": false, "nearest_neighbours_Å": {"Mn–Pt": 2.78, "Pt–Pt": 2.78, "Hf–Pt": 2.81}, "neighbours": {"Hf": "12 Pt at 2.81 Å [cuboctahedron]", "Mn": "12 Pt (8 at 2.78 and 4 at 2.81 Å) [cuboctahedron]", "Pt1": "4 Hf at 2.81 Å and 8 Pt at 2.81 Å [cuboctahedron]", "Pt2": "8 Pt at 2.78 Å and 4 Mn at 2.81 Å [cuboctahedron]", "Pt3": "2 Mn at 2.78 Å, 8 Pt (2 at 2.78 and 6 at 2.81 Å) and 2 Hf at 2.81 Å [cuboctahedron]"}, "shortest_distances_of_other_pairs_Å": {"Hf–Mn": 3.95, "Hf–Hf": 3.97, "Mn–Mn": 3.97}, "lowest_mixture_of_other_formulas": [{"formula": "Hf2MnPt9", "space_group": "P4/mmm", "share_of_atoms": 0.6, "formation_energy_eV_per_atom": -0.948, "structure_is_from": "Alexandria"}, {"formula": "HfMn3Pt12", "space_group": "P4/mmm", "share_of_atoms": 0.4, "formation_energy_eV_per_atom": -0.676, "structure_is_from": "Alexandria"}], "energy_above_that_mixture_meV_per_atom": -5}, "notes_on_the_results": {"notes": ["The relaxed crystal is itself among the listed phases, one from Alexandria."]}, "run_times": {"relaxation_and_ground_state": ["The learned potential PET-OMat, first guess at the structure, which DFT may not use (8 atoms): 11 s on 4 vCPUs (AMD EPYC).", "Our DFT code, r²SCAN single point, 8 runs (spin-polarised): from 8 s (8 atoms, 64 k-points) to 29 s (8 atoms, 784 k-points) on 4 vCPUs (AMD EPYC), summing to 2.6 min.", "Our DFT code, r²SCAN single point, 6 runs (spin-polarised): from 7 s (16 atoms, 200 k-points, light settings) to 39 s (16 atoms, 392 k-points) on 16 vCPUs (AMD EPYC), summing to 2.1 min.", "Our DFT code, r²SCAN relaxation (8 atoms, 294 k-points, spin-polarised, 4 steps): 9 s on 16 vCPUs (AMD EPYC).", "Our DFT code, r²SCAN single point with band energies (8 atoms, 784 k-points, bands at 178 k-points, spin-polarised): 18 s on 16 vCPUs (AMD EPYC).", "Our DFT code, r²SCAN single point with density of states (8 atoms, 144 k-points, 1,152-point k-mesh for the density of states, spin-polarised): 11 s on 16 vCPUs (AMD EPYC).", "Our DFT code, r²SCAN+SOC single point with density of states (8 atoms, 144 k-points, 1,152-point k-mesh for the density of states): 26 s on 16 vCPUs (AMD EPYC).", "Together these used 62 vCPU-minutes."]}}